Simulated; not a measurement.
{"series": "Hyperfine couplings: oxygen vacancies in amorphous In–Ga–Zn oxide (In:Ga:Zn = 2:1:3)", "what_changes": "the site", "about": "These values are gathered from the members' own records, and the series may have further members that aren't given here. A pair of members is compared in the methods that have both. The methods disagree on it if two put it in opposite orders, each by more than any stated margin, and it's otherwise too close to tell if one is within that margin. Signs are counted likewise. A percentage is null where the mean size is within the margin. Agreement between methods doesn't show that they're right.", "quantities": [{"quantity": "the standard deviation of the whole ESR pattern at charge +1, in mT", "methods_and_checks": ["Plane-wave PAW DFT in VASP 6.6.1, with the potentials In_d, Ga_d_GW, Zn, O and H, at 450 eV, in a periodic amorphous cell of about 72 metal atoms, made self-consistent at the one k-point (¼, ¼, ¼). Each run begins with a rough one in PBEsol, which in a charged cell gives a BRMIX warning, as it starts from neutral atoms. Every run is a single point at a structure that r²SCAN relaxed in our DFT code, in a cell that a learned potential had quenched. A defect's structure is a minimum from a search about one site. It needn't be the lowest there, nor its charge the stable one. The cell has one defect for about 100 O, and a uniform background cancels any charge. Its O are matched to the perfect film's by the least movement, which also names any vacant site, and a distance from the defect is from the nearest of that site and its H. r²SCAN and LAK are meta-GGAs, and HSE06 is a screened hybrid. A hyperfine coupling, as ESR or ENDOR sees it, is between the cell's one unpaired electron and a nucleus, with the atoms at rest, scalar relativity and no spin–orbit coupling. It has an isotropic (Fermi contact) part and a dipolar one, and its principal values include both. The core's polarisation is included for O, and left out for the metals. The nuclear g-factors are 5.586 for ¹H, −0.758 for ¹⁷O, 1.231 for ¹¹⁵In, 1.344 for ⁶⁹Ga and 0.350 for ⁶⁷Zn, from PySCF's table. An atom's spin is that within its own sphere, so the atoms' spins add up to less than one, and H's small sphere holds only about 37% of a neutral H atom's. The spread is the share of the atoms over which the spin lies, by the participation ratio of their spins' sizes. The pattern's standard deviation is that in field of all the ESR lines together, resolved splittings included, from the couplings of all the cell's In, Ga and H, taken as those isotopes, over all directions, at a g of 2 and in a much greater field. It isn't one line's width, and where one nucleus gives most of it, ESR may see separate lines. In, Ga and Zn count as bonded to O within 2.65, 2.35 and 2.5 Å, and to H within 2.45, 2.2 and 2.25, and H to O within 1.3. Such a form is almost never the stable one, and many sites have none. Of about 2,100, 99% lay over the mean of the two neighbouring charges in HSE06, and a neutral H atom by 1.7 to 3.2 eV. In eight small radicals in r²SCAN, each element's largest principal values were on average within 3% of those of PySCF with all electrons. In another, whose spin lies in a p orbital of O, r²SCAN's isotropic part there was 50% too large, and HSE06's 4%. At a Zn with spin in its d shell, the core's term that is left out can exceed the isotropic coupling. In six defects' cells in r²SCAN, four k-points moved the largest isotropic coupling by at most 3%, though in three the gap closed, so a larger cell, which wasn't tried, might not hold the electron so. LAK's and HSE06's values are at r²SCAN's structure, and would differ at their own. No second code has repeated a film. Against the largest principal values at ten nuclei, of interstitial Zn in ZnSe, H in CaF₂, muonium in MgO and the radicals ZnH, GaO and InO, HSE06's median miss was 5%, with eight within 30%, which passes our bars of 15% and three quarters. r²SCAN's was 5%, and LAK's 6%. But the only Ga and In among them, in GaO and InO, were 46 and 68% too small in HSE06, 30 and 44% in r²SCAN, and 10 and 12% in LAK. We found no measured coupling of a vacancy, or in a film."], "members": [{"member": "cell 1, site 143", "r²SCAN": 407.5, "LAK": 430.7, "HSE06": 433.0}, {"member": "cell 2, site 126", "note": "Its form is shallow in r²SCAN, and may ionise in a larger cell.", "r²SCAN": 330.6, "LAK": 339.7, "HSE06": 365.0}, {"member": "cell 2, site 155", "note": "Its form is a separate and much higher structure.", "r²SCAN": 57.7, "LAK": 59.5, "HSE06": 58.4}, {"member": "cell 3, site 121", "r²SCAN": 311.9, "LAK": 320.4, "HSE06": 338.6}, {"member": "cell 3, site 74", "r²SCAN": 265.7, "LAK": 271.2, "HSE06": 291.0}, {"member": "cell 4, site 109", "note": "Its form is shallow in r²SCAN, and may ionise in a larger cell.", "r²SCAN": 38.9, "LAK": 39.1, "HSE06": 39.1}, {"member": "cell 4, site 117", "note": "Its form is shallow in r²SCAN, and may ionise in a larger cell. Its form lies over another that a wider search found at its site.", "r²SCAN": 421.2, "LAK": 444.7, "HSE06": 465.4}, {"member": "cell 4, site 117, from a later search", "note": "Its form is shallow in r²SCAN, and may ionise in a larger cell.", "r²SCAN": 394.5, "LAK": 420.5, "HSE06": 438.1}, {"member": "cell 5, site 106", "note": "Its form is shallow in r²SCAN, and may ionise in a larger cell. Its form lies over another that a wider search found at its site.", "r²SCAN": 173.1, "LAK": 168.1, "HSE06": 192.6}, {"member": "cell 5, site 106, from a later search", "note": "Its form is shallow in r²SCAN, and may ionise in a larger cell.", "r²SCAN": 72.2, "LAK": 64.5, "HSE06": 76.0}, {"member": "cell 5, site 154", "r²SCAN": 487.4, "LAK": 513.2, "HSE06": 525.2}, {"member": "cell 5, site 88", "note": "Its form is shallow in r²SCAN, and may ionise in a larger cell. Its form lies over another that a wider search found at its site. Its form relaxes to another structure in HSE06.", "r²SCAN": 231.0, "LAK": 232.1, "HSE06": 257.5}, {"member": "cell 5, site 88, from a later search", "note": "Its form is shallow in r²SCAN, and may ionise in a larger cell.", "r²SCAN": 211.4, "LAK": 211.9, "HSE06": 237.3}, {"member": "cell 6, site 148", "note": "Its form is shallow in r²SCAN, and may ionise in a larger cell.", "r²SCAN": 122.9, "LAK": 126.1, "HSE06": 143.6}, {"member": "cell 7, site 115", "r²SCAN": 341.5, "LAK": 343.7, "HSE06": 364.1}, {"member": "cell 7, site 72", "r²SCAN": 67.0, "LAK": 68.4, "HSE06": 66.7}, {"member": "cell 7, site 80", "r²SCAN": 80.3, "LAK": 84.0, "HSE06": 82.3}], "agreement": {"margin": 1.0, "all methods": {"on_each_member's_sign": {"agree": 17, "disagree": 0}, "on_each_pair's_order": {"agree": 133, "disagree": 2, "too_close_to_tell": 1}}, "LAK against r²SCAN": {"on_each_member's_sign": {"agree": 17, "disagree": 0}, "on_each_pair's_order": {"agree": 135, "disagree": 1}, "mean_difference": 7.24, "mean_absolute_difference_as_percent_of_the_mean_size": 3.7, "mean_absolute_difference_in_changes_between_members_as_percent_of_their_mean_size": 6.8}, "HSE06 against r²SCAN": {"on_each_member's_sign": {"agree": 17, "disagree": 0}, "on_each_pair's_order": {"agree": 134, "disagree": 1, "too_close_to_tell": 1}, "mean_difference": 21.1, "mean_absolute_difference_as_percent_of_the_mean_size": 9.0, "mean_absolute_difference_in_changes_between_members_as_percent_of_their_mean_size": 9.9}}}, {"quantity": "¹¹⁵In's isotropic coupling at the metal with the most spin at charge +1, in MHz", "methods_and_checks": ["Plane-wave PAW DFT in VASP 6.6.1, with the potentials In_d, Ga_d_GW, Zn, O and H, at 450 eV, in a periodic amorphous cell of about 72 metal atoms, made self-consistent at the one k-point (¼, ¼, ¼). Each run begins with a rough one in PBEsol, which in a charged cell gives a BRMIX warning, as it starts from neutral atoms. Every run is a single point at a structure that r²SCAN relaxed in our DFT code, in a cell that a learned potential had quenched. A defect's structure is a minimum from a search about one site. It needn't be the lowest there, nor its charge the stable one. The cell has one defect for about 100 O, and a uniform background cancels any charge. Its O are matched to the perfect film's by the least movement, which also names any vacant site, and a distance from the defect is from the nearest of that site and its H. r²SCAN and LAK are meta-GGAs, and HSE06 is a screened hybrid. A hyperfine coupling, as ESR or ENDOR sees it, is between the cell's one unpaired electron and a nucleus, with the atoms at rest, scalar relativity and no spin–orbit coupling. It has an isotropic (Fermi contact) part and a dipolar one, and its principal values include both. The core's polarisation is included for O, and left out for the metals. The nuclear g-factors are 5.586 for ¹H, −0.758 for ¹⁷O, 1.231 for ¹¹⁵In, 1.344 for ⁶⁹Ga and 0.350 for ⁶⁷Zn, from PySCF's table. An atom's spin is that within its own sphere, so the atoms' spins add up to less than one, and H's small sphere holds only about 37% of a neutral H atom's. The spread is the share of the atoms over which the spin lies, by the participation ratio of their spins' sizes. The pattern's standard deviation is that in field of all the ESR lines together, resolved splittings included, from the couplings of all the cell's In, Ga and H, taken as those isotopes, over all directions, at a g of 2 and in a much greater field. It isn't one line's width, and where one nucleus gives most of it, ESR may see separate lines. In, Ga and Zn count as bonded to O within 2.65, 2.35 and 2.5 Å, and to H within 2.45, 2.2 and 2.25, and H to O within 1.3. Such a form is almost never the stable one, and many sites have none. Of about 2,100, 99% lay over the mean of the two neighbouring charges in HSE06, and a neutral H atom by 1.7 to 3.2 eV. In eight small radicals in r²SCAN, each element's largest principal values were on average within 3% of those of PySCF with all electrons. In another, whose spin lies in a p orbital of O, r²SCAN's isotropic part there was 50% too large, and HSE06's 4%. At a Zn with spin in its d shell, the core's term that is left out can exceed the isotropic coupling. In six defects' cells in r²SCAN, four k-points moved the largest isotropic coupling by at most 3%, though in three the gap closed, so a larger cell, which wasn't tried, might not hold the electron so. LAK's and HSE06's values are at r²SCAN's structure, and would differ at their own. No second code has repeated a film. Against the largest principal values at ten nuclei, of interstitial Zn in ZnSe, H in CaF₂, muonium in MgO and the radicals ZnH, GaO and InO, HSE06's median miss was 5%, with eight within 30%, which passes our bars of 15% and three quarters. r²SCAN's was 5%, and LAK's 6%. But the only Ga and In among them, in GaO and InO, were 46 and 68% too small in HSE06, 30 and 44% in r²SCAN, and 10 and 12% in LAK. We found no measured coupling of a vacancy, or in a film."], "members": [{"member": "cell 1, site 143, In 17 (3 O)", "r²SCAN": 3969.0, "LAK": 4194.0, "HSE06": 4217.0}, {"member": "cell 2, site 126, In 8 (5 O)", "note": "Its form is shallow in r²SCAN, and may ionise in a larger cell.", "r²SCAN": 3213.0, "LAK": 3304.0, "HSE06": 3551.0}, {"member": "cell 3, site 121, In 22 (3 O)", "r²SCAN": 3035.0, "LAK": 3119.0, "HSE06": 3296.0}, {"member": "cell 3, site 74, In 9 (4 O)", "r²SCAN": 2580.0, "LAK": 2636.0, "HSE06": 2829.0}, {"member": "cell 4, site 117, In 17 (4 O)", "note": "Its form is shallow in r²SCAN, and may ionise in a larger cell. Its form lies over another that a wider search found at its site.", "r²SCAN": 4099.0, "LAK": 4330.0, "HSE06": 4531.0}, {"member": "cell 4, site 117, from a later search, In 17 (4 O)", "note": "Its form is shallow in r²SCAN, and may ionise in a larger cell.", "r²SCAN": 3833.0, "LAK": 4092.0, "HSE06": 4261.0}, {"member": "cell 5, site 154, In 3 (4 O)", "r²SCAN": 4747.0, "LAK": 4999.0, "HSE06": 5116.0}, {"member": "cell 5, site 88, In 19 (4 O)", "note": "Its form is shallow in r²SCAN, and may ionise in a larger cell. Its form lies over another that a wider search found at its site. Its form relaxes to another structure in HSE06.", "r²SCAN": 2243.0, "LAK": 2257.0, "HSE06": 2504.0}, {"member": "cell 5, site 88, from a later search, In 19 (4 O)", "note": "Its form is shallow in r²SCAN, and may ionise in a larger cell.", "r²SCAN": 2050.0, "LAK": 2058.0, "HSE06": 2306.0}, {"member": "cell 7, site 115, In 1 (4 O)", "r²SCAN": 3321.0, "LAK": 3344.0, "HSE06": 3542.0}], "agreement": {"margin": 10.0, "all methods": {"on_each_member's_sign": {"agree": 10, "disagree": 0}, "on_each_pair's_order": {"agree": 43, "disagree": 1, "too_close_to_tell": 1}}, "LAK against r²SCAN": {"on_each_member's_sign": {"agree": 10, "disagree": 0}, "on_each_pair's_order": {"agree": 45, "disagree": 0}, "mean_difference": 124.0, "mean_absolute_difference_as_percent_of_the_mean_size": 3.8, "mean_absolute_difference_in_changes_between_members_as_percent_of_their_mean_size": 11.7}, "HSE06 against r²SCAN": {"on_each_member's_sign": {"agree": 10, "disagree": 0}, "on_each_pair's_order": {"agree": 43, "disagree": 1, "too_close_to_tell": 1}, "mean_difference": 306.0, "mean_absolute_difference_as_percent_of_the_mean_size": 9.3, "mean_absolute_difference_in_changes_between_members_as_percent_of_their_mean_size": 8.6}}}, {"quantity": "⁶⁹Ga's isotropic coupling at the metal with the most spin at charge +1, in MHz", "methods_and_checks": ["Plane-wave PAW DFT in VASP 6.6.1, with the potentials In_d, Ga_d_GW, Zn, O and H, at 450 eV, in a periodic amorphous cell of about 72 metal atoms, made self-consistent at the one k-point (¼, ¼, ¼). Each run begins with a rough one in PBEsol, which in a charged cell gives a BRMIX warning, as it starts from neutral atoms. Every run is a single point at a structure that r²SCAN relaxed in our DFT code, in a cell that a learned potential had quenched. A defect's structure is a minimum from a search about one site. It needn't be the lowest there, nor its charge the stable one. The cell has one defect for about 100 O, and a uniform background cancels any charge. Its O are matched to the perfect film's by the least movement, which also names any vacant site, and a distance from the defect is from the nearest of that site and its H. r²SCAN and LAK are meta-GGAs, and HSE06 is a screened hybrid. A hyperfine coupling, as ESR or ENDOR sees it, is between the cell's one unpaired electron and a nucleus, with the atoms at rest, scalar relativity and no spin–orbit coupling. It has an isotropic (Fermi contact) part and a dipolar one, and its principal values include both. The core's polarisation is included for O, and left out for the metals. The nuclear g-factors are 5.586 for ¹H, −0.758 for ¹⁷O, 1.231 for ¹¹⁵In, 1.344 for ⁶⁹Ga and 0.350 for ⁶⁷Zn, from PySCF's table. An atom's spin is that within its own sphere, so the atoms' spins add up to less than one, and H's small sphere holds only about 37% of a neutral H atom's. The spread is the share of the atoms over which the spin lies, by the participation ratio of their spins' sizes. The pattern's standard deviation is that in field of all the ESR lines together, resolved splittings included, from the couplings of all the cell's In, Ga and H, taken as those isotopes, over all directions, at a g of 2 and in a much greater field. It isn't one line's width, and where one nucleus gives most of it, ESR may see separate lines. In, Ga and Zn count as bonded to O within 2.65, 2.35 and 2.5 Å, and to H within 2.45, 2.2 and 2.25, and H to O within 1.3. Such a form is almost never the stable one, and many sites have none. Of about 2,100, 99% lay over the mean of the two neighbouring charges in HSE06, and a neutral H atom by 1.7 to 3.2 eV. In eight small radicals in r²SCAN, each element's largest principal values were on average within 3% of those of PySCF with all electrons. In another, whose spin lies in a p orbital of O, r²SCAN's isotropic part there was 50% too large, and HSE06's 4%. At a Zn with spin in its d shell, the core's term that is left out can exceed the isotropic coupling. In six defects' cells in r²SCAN, four k-points moved the largest isotropic coupling by at most 3%, though in three the gap closed, so a larger cell, which wasn't tried, might not hold the electron so. LAK's and HSE06's values are at r²SCAN's structure, and would differ at their own. No second code has repeated a film. Against the largest principal values at ten nuclei, of interstitial Zn in ZnSe, H in CaF₂, muonium in MgO and the radicals ZnH, GaO and InO, HSE06's median miss was 5%, with eight within 30%, which passes our bars of 15% and three quarters. r²SCAN's was 5%, and LAK's 6%. But the only Ga and In among them, in GaO and InO, were 46 and 68% too small in HSE06, 30 and 44% in r²SCAN, and 10 and 12% in LAK. We found no measured coupling of a vacancy, or in a film."], "members": [{"member": "cell 2, site 155, Ga 30 (3 O)", "note": "Its form is a separate and much higher structure.", "r²SCAN": 1417.0, "LAK": 1477.0, "HSE06": 1434.0}, {"member": "cell 4, site 109, Ga 30 (3 O)", "note": "Its form is shallow in r²SCAN, and may ionise in a larger cell.", "r²SCAN": 892.0, "LAK": 934.0, "HSE06": 928.0}, {"member": "cell 5, site 106, Ga 26 (3 O)", "note": "Its form is shallow in r²SCAN, and may ionise in a larger cell. Its form lies over another that a wider search found at its site.", "r²SCAN": 833.0, "LAK": 850.0, "HSE06": 838.0}, {"member": "cell 5, site 106, from a later search, Ga 26 (4 O)", "note": "Its form is shallow in r²SCAN, and may ionise in a larger cell.", "r²SCAN": 1007.0, "LAK": 1089.0, "HSE06": 1087.0}, {"member": "cell 7, site 72, Ga 31 (3 O)", "r²SCAN": 1564.0, "LAK": 1649.0, "HSE06": 1544.0}, {"member": "cell 7, site 80, Ga 33 (3 O)", "r²SCAN": 1983.0, "LAK": 2086.0, "HSE06": 2040.0}], "agreement": {"margin": 10.0, "all methods": {"on_each_member's_sign": {"agree": 6, "disagree": 0}, "on_each_pair's_order": {"agree": 15, "disagree": 0}}, "LAK against r²SCAN": {"on_each_member's_sign": {"agree": 6, "disagree": 0}, "on_each_pair's_order": {"agree": 15, "disagree": 0}, "mean_difference": 64.8, "mean_absolute_difference_as_percent_of_the_mean_size": 5.1, "mean_absolute_difference_in_changes_between_members_as_percent_of_their_mean_size": 7.1}, "HSE06 against r²SCAN": {"on_each_member's_sign": {"agree": 6, "disagree": 0}, "on_each_pair's_order": {"agree": 15, "disagree": 0}, "mean_difference": 29.2, "mean_absolute_difference_as_percent_of_the_mean_size": 2.8, "mean_absolute_difference_in_changes_between_members_as_percent_of_their_mean_size": 8.3}}}]}